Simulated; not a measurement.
{"formula": "TbErI6", "space_group": "C2", "property": "band gap", "method": {"name": "HSE06, without phonons or spin–orbit coupling, but for the values that name the coupling", "program": "our DFT code", "known_error": "In our tests on six semiconductors with 4f electrons in the core, HSE06's gap was narrower than the measured one, mostly an edge of absorption, by 0.35 eV on average and by up to 0.6."}, "notes": ["Real 4f levels can lie within the gap, and absorb light below it.", "Coordinates of k are in the reciprocal axes of the conventional cell.", "The remaining notes are on the crystal's structure and ground state.", "Tb and Er are calculated as trivalent, with their 4f electrons held in the core, so those moments and levels are left out. Their PAW files are pslibrary's, regenerated with an added f projector that was set by agreement with VASP.", "The ground state's values with spin–orbit coupling are our DFT code's without it, plus the changes that VASP finds in r²SCAN, since our DFT code can't add it with our PAW files that hold 4f electrons in the core."], "caution": "The crystal's structure or ground state is in some doubt; see the notes after the results.", "structure": {"cell": {"a": 7.47, "b": 12.926, "c": 7.413, "beta": 109.56}, "sites": [["Tb", "2a", 0, 0, 0], ["Er", "2a", 0, 0.3331, 0], ["I", "4c", 0.2393, 0.1683, 0.2526], ["I", "4c", 0.244, 0.3364, 0.7516], ["I", "4c", 0.2492, 0.9946, 0.7509]], "relaxed_in": "r²SCAN+rVV10", "starting_structure": "a calculated one from the Open Quantum Materials Database"}, "values": {"band_gap_eV": 3.55, "gap_type": "direct", "valence_top_at": "zone-boundary point k = (0, 1, 0)", "conduction_bottom_at": "zone-boundary point k = (0, 1, 0)", "least_direct_gap_eV": 3.55, "band_gap_with_spin_orbit_eV": 3.23, "least_direct_gap_with_spin_orbit_eV": 3.41}, "ground_state": {"method": "r²SCAN+rVV10", "program": "our DFT code", "energy_above_hull_meV_per_atom": 3, "band_gap_eV": 2.99, "band_gap_with_spin_orbit_eV": 2.66, "magnetic_order_without_4f_moments": "none"}, "notes_on_the_results": {"notes": ["The valence bands are as high at Γ, to within 0.01 eV.", "The gap with spin–orbit coupling is HSE06's, less the 0.32 eV that the coupling takes from the gap in VASP's r²SCAN on this structure. That is only an estimate, and may be too wide, since VASP's band edges weren't searched for. The least direct gap with it is estimated in the same way. The coupling can't be added in our DFT code, since our PAW files with 4f electrons in the core are only scalar-relativistic.", "The remaining notes are on the crystal's structure and ground state.", "The ground state's band edges weren't searched for again with spin–orbit coupling, so its gap with that may be too wide."]}, "run_times": {"this_property": ["Our DFT code, HSE06 single point with band energies (8 atoms, 3×3×3 k-mesh, bands at 5 k-points): 2.1 min on 16 vCPUs (Intel Xeon)."]}}